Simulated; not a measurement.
{"formula": "Y6NiTe2", "space_group": "P-62m", "property": "orbital make-up of the electronic states", "method": {"name": "r²SCAN+rVV10, with Löwdin's projections of the states", "program": "our DFT code", "known_error": "In our tests on 61 crystals, our DFT code and VASP agreed within 0.05 eV on a centre and 1 point on a share nine times in ten, but another choice of orbitals often changes a share by 10 to 60% of itself, and typically moves a centre by 0.1 eV, or by 0.3 for an early metal's d and 0.7 for a metal's p."}, "notes": ["Our DFT code projects the states on free atoms' orbitals, made orthogonal by Löwdin's method, and our own script averages over energy, so counts and shares are approximate.", "A shell's centre is the mean energy of the middle 80% of its filled states, over all its element's atoms, and its marks are the means around their 10% and 90% points. Its count includes its share of the bonds, so a formally empty shell has one too.", "Energies are from the Fermi level, and states are counted down to −12 eV, or −17 for Y 4d, Te 5s and Te 5p. A shell may have gaps between its marks, so its centre is a mean and needn't be a level. Weight in a distant band can pull a mark far out, and the centre too.", "Densities of states are of both spins, and are converged to about 5%, except beside narrow peaks and in dips. Those at the Fermi level are averaged over about 0.1 eV, so beside a steep edge they take in its tail.", "The rest of the states lies in shells that aren't named, such as most elements' outer s, or in no orbital, as between the atoms. Most metals' empty p shells aren't projected on, so their neighbours' counts and shares take in part of that weight.", "The d shell of Y is wide enough to take in part of the neighbours' states, so its weight in the filled states and at the Fermi level can be too high.", "These states are calculated without spin–orbit coupling, which would split Te 5p."], "caution": "The crystal's structure or ground state is in some doubt; see the notes after the results.", "structure": {"cell": {"a": 8.362, "c": 3.929}, "sites": [["Y", "3f", 0.4036, 0, 0], ["Y", "3g", 0.763, 0, 0.5], ["Ni", "1a", 0, 0, 0], ["Te", "2d", "1/3", "2/3", 0.5]], "relaxed_in": "r²SCAN+rVV10", "starting_structure": "a calculated one from the Alexandria database"}, "values": {"filled_shells": {"Y 4d": {"electrons_per_atom": 2.2, "centre_eV": -1.64, "lower_mark_eV": -5.3, "upper_mark_eV": -0.2}, "Ni 3d": {"electrons_per_atom": 8.8, "centre_eV": -2.06, "lower_mark_eV": -2.4, "upper_mark_eV": -1.4}, "Te 5s": {"electrons_per_atom": 1.6, "centre_eV": -12.59, "lower_mark_eV": -12.9, "upper_mark_eV": -11.6}, "Te 5p": {"electrons_per_atom": 4.4, "centre_eV": -4.44, "lower_mark_eV": -5.4, "upper_mark_eV": -2.6}}, "states_at_the_fermi_level_per_eV_per_atom": 0.69, "mean_states_per_eV_per_atom_in_ranges_from_the_fermi_level": {"−1.5 to 0 eV": 0.8, "−0.3 to 0 eV": 0.84, "0 to 0.3 eV": 0.92, "0 to 1.5 eV": 0.83}, "shares_at_the_fermi_level_percent": {"Y 4d": 81, "Ni 3d": 5, "Te 5p": 1, "the rest": 13}, "states_at_the_fermi_level_per_eV_per_atom_of_its_element": {"Y 4d": 0.83, "Ni 3d": 0.32, "Te 5s": 0.005, "Te 5p": 0.046}}, "ground_state": {"method": "r²SCAN+rVV10", "program": "our DFT code", "energy_above_hull_meV_per_atom": 16, "magnetic_order": "antiferromagnetic", "kind_of_order_is_decided_in_this_method": false}, "notes_on_the_results": {"notes": ["Within 1.5 eV of the Fermi level the density of states, per eV and atom and averaged over about 0.1 eV, is highest (1.07) at +1.25 eV. Within 1.5 eV of the Fermi level it is lowest (0.48) at −1.40 eV.", "The remaining notes are on the crystal's structure and ground state.", "The magnetic order is undecided, since the lowest states are too close to rank with confidence. DFT often gives a metal weak moments that the real one lacks, so this one's may not be real.", "In its magnetic order, a distortion strains the crystal by up to 0.3% and shifts atoms by up to 0.02 Å, which is averaged out in the structure that is given."]}, "run_times": {"this_property": ["Our DFT code, r²SCAN+rVV10 single point with density of states, 2 runs (18 atoms, 680-point k-mesh for the density of states, spin-polarised): 4.9 min (135 k-points) and 7.7 min (392 k-points) on 16 vCPUs (AMD EPYC)."]}}